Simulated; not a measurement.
{"series": "Selective deposition: a molecule's loss from a layer of MeSO₃H [methanesulfonic acid] on amorphous SiO₂ with 4.1 OH per nm², by each co-reactant", "what_changes": "the co-reactant", "about": "These values are gathered from the members' own records, and the series may have further members that aren't given here. A pair of members is compared in the methods that have both. The methods disagree on it if two put it in opposite orders, each by more than any stated margin, and it's otherwise too close to tell if one is within that margin. Signs are counted likewise. A percentage is null where the mean size is within the margin. Agreement between methods doesn't show that they're right.", "quantities": [{"quantity": "the energy of the fastest reaction's top, from the reactants, in eV", "methods_and_checks": ["Each member is the first loss from one small, full layer, of a molecule from its better-held half (or of the nearest pairs, for a disulfide). A molecule's going back as it came is left out of the losses by heat. Which sorts were searched depends on what lies near those molecules, such as a proton of the face's, so a difference between members may be their packings' doing. A lower path, or another reaction altogether, may exist. Plane-wave PAW DFT on slabs in the DFT code. Learned potentials proposed the structures, r²SCAN+rVV10 converged them, and any other method is a single point on those. Energies have no zero-point terms. The fastest of the searched reactions is taken for each member, by transition-state theory at 250 °C and 10 Pa, so its sort can change along the series. No rate can exceed the gas's collisions with a site. A star marks what is bound to the surface, and an amorphous face is one small patch, whose sites may not be typical. A product can fall back until its by-product leaves, or until a further step uses it up, which is assumed to take a second. An H atom that splits off an arriving molecule on a metal is assumed not to return. This method's transition states missed our check against measurements: r²SCAN+rVV10 put 18 of 19, mostly of small molecules on silicon and metals, lower against the gas than experiments do, and was off by 0.38 eV on average (76% of their mean size, or 3.7 decades in a rate at 250 °C), and rev-vdW-DF2 by 0.30 eV (59%). A second check judged r²SCAN+rVV10's mean errors by pass marks that we fixed beforehand. Its measurements are mostly of small molecules, and its desorptions mostly of weakly bound ones, near 200 K. The 55 free-energy barriers to desorption from metals were 22% off, mostly too high, which passes, but is no better than guessing one value for all (rev-vdW-DF2 was 30% off, mostly too low, and misses). Without Au and Ag r²SCAN+rVV10's error is 32%, which would miss. The 31 on bare oxides and graphite were 18% off, which passes (rev-vdW-DF2 was 29% off, and misses). The 20 prefactors of desorption were 1.5 decades off, mostly too high, which only just passes, but is no better than guessing one value for all. The 16 free-energy barriers to a first reaction on metals were 26% off, mostly too low, which misses (rev-vdW-DF2 was 26% off, mostly too low, and misses). The 14 free-energy barriers to a layer's decomposition on metals were 51% off, mostly too high, which misses, and is no better than guessing one value for all (rev-vdW-DF2 was 50% off, and misses). The worst was four times too high, in a perfect layer that left its fragments no free site, and 3 more layers gave no value. The 10 chances that a precursor reacts at a collision were 4.2 decades off, too high in 8, which misses, and is no better than guessing one value for all (rev-vdW-DF2 was 4.0 decades off, too high in 8, and misses). About half of those references are our estimates from the dose that saturates a face, whereas the calculation is for its best site. The 12 chances that H₂ or CH₄ reacts at a collision with a metal were 1.6 decades off, too high in 12, which passes (rev-vdW-DF2 was 1.0 decades off, too high in 10, and passes). The 43 full layers' densities were 27% off, which misses. On metals the outcome was right for 42 of 43 molecules that react on heating, and 18 of 27 that leave whole, which misses. Another 5 of its slowest cases hadn't ended. No rate was checked for a precursor of Mo, Ru or Hf, on a native oxide, or for any precursor on a layer. These are calculated steps on ideal slabs, and no forecast of whether or where a film grows, even where the methods agree. A rule that we built on such steps called 22 of 50 published cases of selective deposition rightly (44%), where always saying “no selectivity” gets 25."], "members": [{"member": "H₂ [hydrogen]", "note": "CH₃O₃S* + H₂ → MeSO₃H + H*. The layer is crowded, in that its weakest molecule gains 0.5 eV less than a lone one in r²SCAN+rVV10. Any one molecule's loss can relieve that, so a fast loss may only thin the layer.", "r²SCAN+rVV10": 1.66, "rev-vdW-DF2": 1.63, "optB88-vdW": 1.69, "HSE06-D3(BJ)": 1.65, "ωB97M-V": 1.79}, {"member": "H₂O [water]", "note": "CH₃O₃S* + H₂O → MeSO₃H + OH*. The layer is crowded, in that its weakest molecule gains 0.5 eV less than a lone one in r²SCAN+rVV10. Any one molecule's loss can relieve that, so a fast loss may only thin the layer.", "r²SCAN+rVV10": 0.3, "rev-vdW-DF2": 0.43, "optB88-vdW": 0.39, "HSE06-D3(BJ)": 0.47, "ωB97M-V": 0.37}], "agreement": {"margin": 0.03, "all methods": {"on_each_member's_sign": {"agree": 2, "disagree": 0}, "on_each_pair's_order": {"agree": 1, "disagree": 0}}, "rev-vdW-DF2 against r²SCAN+rVV10": {"on_each_member's_sign": {"agree": 2, "disagree": 0}, "on_each_pair's_order": {"agree": 1, "disagree": 0}, "mean_difference": 0.05, "mean_absolute_difference_as_percent_of_the_mean_size": 8.2, "mean_absolute_difference_in_changes_between_members_as_percent_of_their_mean_size": 11.8}, "optB88-vdW against r²SCAN+rVV10": {"on_each_member's_sign": {"agree": 2, "disagree": 0}, "on_each_pair's_order": {"agree": 1, "disagree": 0}, "mean_difference": 0.06, "mean_absolute_difference_as_percent_of_the_mean_size": 6.1, "mean_absolute_difference_in_changes_between_members_as_percent_of_their_mean_size": 4.4}, "HSE06-D3(BJ) against r²SCAN+rVV10": {"on_each_member's_sign": {"agree": 2, "disagree": 0}, "on_each_pair's_order": {"agree": 1, "disagree": 0}, "mean_difference": 0.08, "mean_absolute_difference_as_percent_of_the_mean_size": 9.2, "mean_absolute_difference_in_changes_between_members_as_percent_of_their_mean_size": 13.2}, "ωB97M-V against r²SCAN+rVV10": {"on_each_member's_sign": {"agree": 2, "disagree": 0}, "on_each_pair's_order": {"agree": 1, "disagree": 0}, "mean_difference": 0.1, "mean_absolute_difference_as_percent_of_the_mean_size": 10.2, "mean_absolute_difference_in_changes_between_members_as_percent_of_their_mean_size": 4.4}}}, {"quantity": "the fastest reaction's barrier from the bound molecule, in eV", "methods_and_checks": ["Each member is the first loss from one small, full layer, of a molecule from its better-held half (or of the nearest pairs, for a disulfide). A molecule's going back as it came is left out of the losses by heat. Which sorts were searched depends on what lies near those molecules, such as a proton of the face's, so a difference between members may be their packings' doing. A lower path, or another reaction altogether, may exist. Plane-wave PAW DFT on slabs in the DFT code. Learned potentials proposed the structures, r²SCAN+rVV10 converged them, and any other method is a single point on those. Energies have no zero-point terms. The fastest of the searched reactions is taken for each member, by transition-state theory at 250 °C and 10 Pa, so its sort can change along the series. No rate can exceed the gas's collisions with a site. A star marks what is bound to the surface, and an amorphous face is one small patch, whose sites may not be typical. A product can fall back until its by-product leaves, or until a further step uses it up, which is assumed to take a second. An H atom that splits off an arriving molecule on a metal is assumed not to return. This method's transition states missed our check against measurements: r²SCAN+rVV10 put 18 of 19, mostly of small molecules on silicon and metals, lower against the gas than experiments do, and was off by 0.38 eV on average (76% of their mean size, or 3.7 decades in a rate at 250 °C), and rev-vdW-DF2 by 0.30 eV (59%). A second check judged r²SCAN+rVV10's mean errors by pass marks that we fixed beforehand. Its measurements are mostly of small molecules, and its desorptions mostly of weakly bound ones, near 200 K. The 55 free-energy barriers to desorption from metals were 22% off, mostly too high, which passes, but is no better than guessing one value for all (rev-vdW-DF2 was 30% off, mostly too low, and misses). Without Au and Ag r²SCAN+rVV10's error is 32%, which would miss. The 31 on bare oxides and graphite were 18% off, which passes (rev-vdW-DF2 was 29% off, and misses). The 20 prefactors of desorption were 1.5 decades off, mostly too high, which only just passes, but is no better than guessing one value for all. The 16 free-energy barriers to a first reaction on metals were 26% off, mostly too low, which misses (rev-vdW-DF2 was 26% off, mostly too low, and misses). The 14 free-energy barriers to a layer's decomposition on metals were 51% off, mostly too high, which misses, and is no better than guessing one value for all (rev-vdW-DF2 was 50% off, and misses). The worst was four times too high, in a perfect layer that left its fragments no free site, and 3 more layers gave no value. The 10 chances that a precursor reacts at a collision were 4.2 decades off, too high in 8, which misses, and is no better than guessing one value for all (rev-vdW-DF2 was 4.0 decades off, too high in 8, and misses). About half of those references are our estimates from the dose that saturates a face, whereas the calculation is for its best site. The 12 chances that H₂ or CH₄ reacts at a collision with a metal were 1.6 decades off, too high in 12, which passes (rev-vdW-DF2 was 1.0 decades off, too high in 10, and passes). The 43 full layers' densities were 27% off, which misses. On metals the outcome was right for 42 of 43 molecules that react on heating, and 18 of 27 that leave whole, which misses. Another 5 of its slowest cases hadn't ended. No rate was checked for a precursor of Mo, Ru or Hf, on a native oxide, or for any precursor on a layer. These are calculated steps on ideal slabs, and no forecast of whether or where a film grows, even where the methods agree. A rule that we built on such steps called 22 of 50 published cases of selective deposition rightly (44%), where always saying “no selectivity” gets 25."], "members": [{"member": "H₂ [hydrogen]", "note": "CH₃O₃S* + H₂ → MeSO₃H + H*. The layer is crowded, in that its weakest molecule gains 0.5 eV less than a lone one in r²SCAN+rVV10. Any one molecule's loss can relieve that, so a fast loss may only thin the layer.", "r²SCAN+rVV10": 1.75, "rev-vdW-DF2": 1.73, "optB88-vdW": 1.85, "HSE06-D3(BJ)": 1.77, "ωB97M-V": 1.92}, {"member": "H₂O [water]", "note": "CH₃O₃S* + H₂O → MeSO₃H + OH*. The layer is crowded, in that its weakest molecule gains 0.5 eV less than a lone one in r²SCAN+rVV10. Any one molecule's loss can relieve that, so a fast loss may only thin the layer.", "r²SCAN+rVV10": 0.9, "rev-vdW-DF2": 0.97, "optB88-vdW": 1.02, "HSE06-D3(BJ)": 1.05, "ωB97M-V": 0.95}], "agreement": {"margin": 0.03, "all methods": {"on_each_member's_sign": {"agree": 2, "disagree": 0}, "on_each_pair's_order": {"agree": 1, "disagree": 0}}, "rev-vdW-DF2 against r²SCAN+rVV10": {"on_each_member's_sign": {"agree": 2, "disagree": 0}, "on_each_pair's_order": {"agree": 1, "disagree": 0}, "mean_difference": 0.025, "mean_absolute_difference_as_percent_of_the_mean_size": 3.4, "mean_absolute_difference_in_changes_between_members_as_percent_of_their_mean_size": 10.6}, "optB88-vdW against r²SCAN+rVV10": {"on_each_member's_sign": {"agree": 2, "disagree": 0}, "on_each_pair's_order": {"agree": 1, "disagree": 0}, "mean_difference": 0.11, "mean_absolute_difference_as_percent_of_the_mean_size": 8.3, "mean_absolute_difference_in_changes_between_members_as_percent_of_their_mean_size": 2.4}, "HSE06-D3(BJ) against r²SCAN+rVV10": {"on_each_member's_sign": {"agree": 2, "disagree": 0}, "on_each_pair's_order": {"agree": 1, "disagree": 0}, "mean_difference": 0.085, "mean_absolute_difference_as_percent_of_the_mean_size": 6.4, "mean_absolute_difference_in_changes_between_members_as_percent_of_their_mean_size": 15.3}, "ωB97M-V against r²SCAN+rVV10": {"on_each_member's_sign": {"agree": 2, "disagree": 0}, "on_each_pair's_order": {"agree": 1, "disagree": 0}, "mean_difference": 0.11, "mean_absolute_difference_as_percent_of_the_mean_size": 8.3, "mean_absolute_difference_in_changes_between_members_as_percent_of_their_mean_size": 14.1}}}, {"quantity": "the fastest reaction's effective free-energy barrier G at 250 °C and 10 Pa, in eV, such that its rate for a site is (kT/h) exp(−G/kT)", "methods_and_checks": ["Each member is the first loss from one small, full layer, of a molecule from its better-held half (or of the nearest pairs, for a disulfide). A molecule's going back as it came is left out of the losses by heat. Which sorts were searched depends on what lies near those molecules, such as a proton of the face's, so a difference between members may be their packings' doing. A lower path, or another reaction altogether, may exist. Plane-wave PAW DFT on slabs in the DFT code. Learned potentials proposed the structures, r²SCAN+rVV10 converged them, and any other method is a single point on those. Energies have no zero-point terms. The fastest of the searched reactions is taken for each member, by transition-state theory at 250 °C and 10 Pa, so its sort can change along the series. No rate can exceed the gas's collisions with a site. A star marks what is bound to the surface, and an amorphous face is one small patch, whose sites may not be typical. A product can fall back until its by-product leaves, or until a further step uses it up, which is assumed to take a second. An H atom that splits off an arriving molecule on a metal is assumed not to return. This method's transition states missed our check against measurements: r²SCAN+rVV10 put 18 of 19, mostly of small molecules on silicon and metals, lower against the gas than experiments do, and was off by 0.38 eV on average (76% of their mean size, or 3.7 decades in a rate at 250 °C), and rev-vdW-DF2 by 0.30 eV (59%). A second check judged r²SCAN+rVV10's mean errors by pass marks that we fixed beforehand. Its measurements are mostly of small molecules, and its desorptions mostly of weakly bound ones, near 200 K. The 55 free-energy barriers to desorption from metals were 22% off, mostly too high, which passes, but is no better than guessing one value for all (rev-vdW-DF2 was 30% off, mostly too low, and misses). Without Au and Ag r²SCAN+rVV10's error is 32%, which would miss. The 31 on bare oxides and graphite were 18% off, which passes (rev-vdW-DF2 was 29% off, and misses). The 20 prefactors of desorption were 1.5 decades off, mostly too high, which only just passes, but is no better than guessing one value for all. The 16 free-energy barriers to a first reaction on metals were 26% off, mostly too low, which misses (rev-vdW-DF2 was 26% off, mostly too low, and misses). The 14 free-energy barriers to a layer's decomposition on metals were 51% off, mostly too high, which misses, and is no better than guessing one value for all (rev-vdW-DF2 was 50% off, and misses). The worst was four times too high, in a perfect layer that left its fragments no free site, and 3 more layers gave no value. The 10 chances that a precursor reacts at a collision were 4.2 decades off, too high in 8, which misses, and is no better than guessing one value for all (rev-vdW-DF2 was 4.0 decades off, too high in 8, and misses). About half of those references are our estimates from the dose that saturates a face, whereas the calculation is for its best site. The 12 chances that H₂ or CH₄ reacts at a collision with a metal were 1.6 decades off, too high in 12, which passes (rev-vdW-DF2 was 1.0 decades off, too high in 10, and passes). The 43 full layers' densities were 27% off, which misses. On metals the outcome was right for 42 of 43 molecules that react on heating, and 18 of 27 that leave whole, which misses. Another 5 of its slowest cases hadn't ended. No rate was checked for a precursor of Mo, Ru or Hf, on a native oxide, or for any precursor on a layer. These are calculated steps on ideal slabs, and no forecast of whether or where a film grows, even where the methods agree. A rule that we built on such steps called 22 of 50 published cases of selective deposition rightly (44%), where always saying “no selectivity” gets 25."], "members": [{"member": "H₂ [hydrogen]", "note": "CH₃O₃S* + H₂ → MeSO₃H + H*. In r²SCAN+rVV10 that rate is 10^-14.4 s⁻¹. The layer is crowded, in that its weakest molecule gains 0.5 eV less than a lone one in r²SCAN+rVV10. Any one molecule's loss can relieve that, so a fast loss may only thin the layer.", "r²SCAN+rVV10": 2.85, "rev-vdW-DF2": 2.82, "optB88-vdW": 2.89, "HSE06-D3(BJ)": 2.84, "ωB97M-V": 2.99}, {"member": "H₂O [water]", "note": "CH₃O₃S* + H₂O → MeSO₃H + OH*. In r²SCAN+rVV10 that rate is 10^-3.1 s⁻¹. The layer is crowded, in that its weakest molecule gains 0.5 eV less than a lone one in r²SCAN+rVV10. Any one molecule's loss can relieve that, so a fast loss may only thin the layer.", "r²SCAN+rVV10": 1.67, "rev-vdW-DF2": 1.81, "optB88-vdW": 1.76, "HSE06-D3(BJ)": 1.85, "ωB97M-V": 1.74}], "agreement": {"margin": 0.05, "all methods": {"on_each_member's_sign": {"agree": 2, "disagree": 0}, "on_each_pair's_order": {"agree": 1, "disagree": 0}}, "rev-vdW-DF2 against r²SCAN+rVV10": {"on_each_member's_sign": {"agree": 2, "disagree": 0}, "on_each_pair's_order": {"agree": 1, "disagree": 0}, "mean_difference": 0.055, "mean_absolute_difference_as_percent_of_the_mean_size": 3.8, "mean_absolute_difference_in_changes_between_members_as_percent_of_their_mean_size": 14.4}, "optB88-vdW against r²SCAN+rVV10": {"on_each_member's_sign": {"agree": 2, "disagree": 0}, "on_each_pair's_order": {"agree": 1, "disagree": 0}, "mean_difference": 0.065, "mean_absolute_difference_as_percent_of_the_mean_size": 2.9, "mean_absolute_difference_in_changes_between_members_as_percent_of_their_mean_size": 4.2}, "HSE06-D3(BJ) against r²SCAN+rVV10": {"on_each_member's_sign": {"agree": 2, "disagree": 0}, "on_each_pair's_order": {"agree": 1, "disagree": 0}, "mean_difference": 0.085, "mean_absolute_difference_as_percent_of_the_mean_size": 4.2, "mean_absolute_difference_in_changes_between_members_as_percent_of_their_mean_size": 16.1}, "ωB97M-V against r²SCAN+rVV10": {"on_each_member's_sign": {"agree": 2, "disagree": 0}, "on_each_pair's_order": {"agree": 1, "disagree": 0}, "mean_difference": 0.105, "mean_absolute_difference_as_percent_of_the_mean_size": 4.6, "mean_absolute_difference_in_changes_between_members_as_percent_of_their_mean_size": 5.9}}}]}